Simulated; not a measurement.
{"formula": "WMo2Se2S4", "space_group": "P3m1", "property": "Raman spectrum", "method": {"name": "harmonic modes at Γ, from force constants by displacements in r²SCAN+rVV10, and Born charges and Raman tensors by perturbation theory in r²SCAN, with Placzek's formula for a powder's areas at 532 nm and 300 K, off resonance", "program": "The DFT code, with our own scripts for the modes, their symmetries and their areas", "known_error": "In our tests on 40 insulators, half of 110 measured Raman lines were met within 1.4%, and nine in ten within 7%; the line of largest area was the one that is measured strongest in 8 of 10 crystals (whose spectra we took from memory), and no efficiency was set against a measured one."}, "notes": ["Strongest means of largest area. Widths aren't calculated, and a narrow line may stand taller.", "Only a few kinds of bond are examined in naming a mode's motion, so it may also stretch others.", "Polar modes are given at their transverse frequencies, with only the Raman area that is scattered within about 15 cm⁻¹ of those. Their longitudinal and oblique waves scatter at other frequencies, and are left out of the lines, the total and the shares.", "Stability away from Γ wasn't calculated.", "The values leave out spin–orbit coupling."], "caution": "Some of these results are doubtful; see the notes after them.", "values": {"lines_allowed_by_symmetry": 16, "strongest_line_cm-1": 248, "strongest_line_percent_of_area": 37, "strongest_line_efficiency_1e-9_per_cm_per_sr": 1600, "total_efficiency_1e-9_per_cm_per_sr": 4300, "lines": [{"frequency_cm-1": 5, "symmetry": "E", "area_percent_of_strongest": null, "kinetic_energy_and_motion": "W 35%, S 33%, Mo 31%"}, {"frequency_cm-1": 23, "symmetry": "E", "area_percent_of_strongest": null, "kinetic_energy_and_motion": "Mo 38%, Se 38%"}, {"frequency_cm-1": 35, "symmetry": "A1", "area_percent_of_strongest": null, "kinetic_energy_and_motion": "W 47%, S 20%, Mo 17%"}, {"frequency_cm-1": 41, "symmetry": "A1", "area_percent_of_strongest": null, "kinetic_energy_and_motion": "Mo 52%, S 25%, Se 22%"}, {"frequency_cm-1": 172, "symmetry": "E", "area_percent_of_strongest": "<1", "kinetic_energy_and_motion": "Se 100%"}, {"frequency_cm-1": 248, "symmetry": "A1", "area_percent_of_strongest": 100, "kinetic_energy_and_motion": "Se 100%"}, {"frequency_cm-1": 281, "symmetry": "E", "area_percent_of_strongest": "<1", "kinetic_energy_and_motion": "S 100%; stretches Mo–S"}, {"frequency_cm-1": 292, "symmetry": "E", "area_percent_of_strongest": "<1", "kinetic_energy_and_motion": "S 100%; stretches W–S"}, {"frequency_cm-1": 294, "symmetry": "E", "area_percent_of_strongest": 12, "kinetic_energy_and_motion": "Mo 62%, Se 38%"}, {"frequency_cm-1": 349, "symmetry": "E", "area_percent_of_strongest": 49, "kinetic_energy_and_motion": "S 74%, W 26%; stretches W–S"}, {"frequency_cm-1": 362, "symmetry": "A1", "area_percent_of_strongest": "<1", "kinetic_energy_and_motion": "Mo 62%, Se 38%"}, {"frequency_cm-1": 377, "symmetry": "E", "area_percent_of_strongest": 57, "kinetic_energy_and_motion": "S 60%, Mo 40%; stretches Mo–S"}, {"frequency_cm-1": 410, "symmetry": "A1", "area_percent_of_strongest": 23, "kinetic_energy_and_motion": "S 100%; stretches Mo–S"}, {"frequency_cm-1": 421, "symmetry": "A1", "area_percent_of_strongest": 28, "kinetic_energy_and_motion": "S 100%; stretches W–S"}, {"frequency_cm-1": 433, "symmetry": "A1", "area_percent_of_strongest": "<1", "kinetic_energy_and_motion": "S 75%, W 25%; stretches W–S"}, {"frequency_cm-1": 466, "symmetry": "A1", "area_percent_of_strongest": "<1", "kinetic_energy_and_motion": "S 60%, Mo 40%; stretches Mo–S"}], "optical_modes_by_where_symmetry_allows_them": {"Raman and infrared": "8A1 + 8E"}, "mean_electronic_permittivity": 11.27}, "structure": {"cell": {"a": 3.212, "c": 19.619}, "sites": [["W", "1a", 0, 0, 0], ["Mo", "1a", 0, 0, 0.3461], ["Mo", "1b", "1/3", "2/3", 0.6725], ["Se", "1a", 0, 0, 0.5864], ["Se", "1a", 0, 0, 0.7587], ["S", "1b", "1/3", "2/3", 0.0789], ["S", "1b", "1/3", "2/3", 0.2674], ["S", "1b", "1/3", "2/3", 0.4248], ["S", "1b", "1/3", "2/3", 0.921]], "relaxed_in": "r²SCAN+rVV10", "starting_structure": "a calculated one from the Alexandria database"}, "ground_state": {"method": "r²SCAN+rVV10", "program": "dft", "energy_above_hull_meV_per_atom": 20, "magnetic_order": "none"}, "notes_on_the_results": {"notes": ["Its lines under 50 cm⁻¹ aren't counted among the strongest, in the shares or in the efficiencies. They lie close to the laser's own line, and their areas go nearly as the inverse square of an unsure frequency. As calculated, and in percent of the strongest line above 50 cm⁻¹, those areas are 98 at 5, 14 at 23, 4 at 35 and 3 at 41 cm⁻¹.", "In the vibration at 248 cm⁻¹, with the largest move of an atom taken as 0.1 Å, the first-order changes of length include +0.07 Å for Mo–Se (2.51 Å long).", "For the three strongest lines above 50 cm⁻¹, the sites with at least 15% of the kinetic energy are: Se1 (50%) and Se2 (50%) in the A1 line at 248 cm⁻¹; Mo1 (40%), S2 (30%) and S3 (30%) in the E line at 377 cm⁻¹; S1 (37%), S4 (37%) and W (26%) in the E line at 349 cm⁻¹. An element's sites are numbered in the structure's order.", "With a least direct gap of only 0.94 eV in r²SCAN+rVV10, the Raman strengths are rough, and in our test a gap of 1.2 eV gave ZnO the wrong strongest line. They grow fast as a gap narrows, so any error in the gap shows in them, and a laser of 2.33 eV that is near the real gap, or above it, gives other strengths, by resonance.", "The lowest frequency is too near zero to tell whether the crystal would distort, since for such a vibration a real one under 20 cm⁻¹ can't be told from an imaginary one.", "The remaining notes are on the crystal's structure and ground state.", "In a separate calculation of its elastic constants at 0 K, a strain lowered the structure's energy, so it came out mechanically unstable. These values are for it undistorted.", "At its size, the gap in r²SCAN+rVV10 is typically 20 to 40% too narrow, by our tests, and can be under half the real one."]}, "run_times": {"this_property": ["r²SCAN+rVV10 finite-difference Γ-point phonons with their ground state (9 atoms, 200 k-points): 2.8 min on 16 vCPUs (Intel Xeon).", "r²SCAN DFPT permittivity and Born charges with their ground state (9 atoms, 200 k-points, further k-points of its own for the field's response): 27 s on 16 vCPUs (AMD EPYC).", "r²SCAN DFPT Raman tensors and χ⁽²⁾ with their ground state (9 atoms, 98 k-points, 507-point k-mesh for the density and further k-points of its own for the field's response): 3.4 min on 16 vCPUs (Intel Xeon).", "Together these used 1.8 vCPU-hours."]}}